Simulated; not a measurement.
{"material": "amorphous SiO₂/largely crystalline HfO₂ with an oxide layer of 50% Dy and 50% Sr", "family": "dipole layers between amorphous silica and largely crystalline hafnia", "design": {"dopant": "Dy", "codopant": "Sr", "share": 50}, "added_cations_1e14_per_cm2": {"Dy": 3.63, "Sr": 3.63}, "method": "Learned potentials made this structure. NEP89 quenched the two films, and PET-MAD relaxed them, and then, with every mass set to 25 u, melted the middle of the stack at 5000 K, held it at 3200 K for 4.5 ps, cooled it to 1400 K in 9 ps and then to 100 K, and relaxed it. r²SCAN in our DFT code at 500 eV (PAW, Γ point, dipole correction) then relaxed it for up to 12 steps, towards 0.12 eV/Å. Atoms tagged 0 stayed where the potentials put them, and those tagged 2 moved as one body. The undoped stacks' and crystalline oxides' values were calculated beforehand in our DFT code, with the same PAW files. A threshold shift is the vacuum step of a blank, which is the same stack with a layer of HfO₂, less this stack's. The learned potential is poor for open 4f shells, so it melted Y in place of Dy, and only the DFT relaxation tells the two apart. There Dy is trivalent, with its 4f electrons held in the core, so their levels are left out of the gap.", "check_against_measurements": "This method missed its check: for six elements, differences between mean shifts were 0.32 V off, where 0.25 was allowed and predicting no change gives 0.44. That supports a large change's direction, and not its size. The other quantities are unchecked. Measured with Dy alone, in other stacks: about −0.25 V from a 1 nm cap, of which an unknown share reached the interface (Van Elshocht et al., Journal of Vacuum Science and Technology B 27, 209, 2009). Measured with Sr alone, in other stacks: the most negative of five caps of unknown dose (Kirsch et al., Applied Physics Letters, 2008), whose shifts were 0.25 to 0.6 V in size (Sivasubramani et al., VLSI Symposium 2007).", "limits": "There is no silicon channel, gate metal or fixed charge, and the layer was put at the interface by hand. The potentials have no explicit long-range electrostatics. PET-MAD's energies favour large dipoles more than r²SCAN's do, so it probably exaggerates differences between layers. The slab's free faces can set its gap. The melt's height is fixed by an assumed volume for each oxide, which the added thickness mostly repeats.", "note": "This is one small glass. Its step scatters from glass to glass by 0.6 to 1.2 V, depending on the layer, so only the mean of many is a prediction. A state's shares are as our DFT code divides it among the atoms, and another division would give other shares.", "caution": "Some of these results are doubtful; see the notes after them.", "zero_of_the_shifts": "The blank only adds HfO₂ to HfO₂, which should shift nothing, yet its vacuum step lies 0.26 ± 0.05 V from that of the stack with no layer, for an unknown cause. So the zero of these shifts is unsure by about that much, and those from the blank were mostly more negative than the measured ones.", "threshold_shift_of_all_cells_V": {"mean": -0.905, "standard_error": 0.085, "cells": 127, "mean_from_the_stack_with_no_layer": -0.65}, "r2SCAN": {"vacuum_step_hafnia_less_silica_eV": -4.002, "slab_gap_eV": 1.881, "highest_filled_state_shares": {"Si": 0.04, "O": 0.96, "Hf": 0.0, "Sr": 0.0, "Dy": 0.0}, "lowest_empty_state_shares": {"Si": 0.0, "O": 0.41, "Hf": 0.59, "Sr": 0.0, "Dy": 0.0}, "threshold_shift_V": 3.04, "largest_force_left_eV_per_angstrom": 0.107, "dopants": {"Dy": {"effective_coordination_number": 4.75, "oxygen_bond_angstrom": 2.225, "share_of_its_oxygens_on_Si": 0.56, "share_of_its_oxygens_on_Hf": 0.5}, "Sr": {"effective_coordination_number": 5.36, "oxygen_bond_angstrom": 2.523, "share_of_its_oxygens_on_Si": 0.52, "share_of_its_oxygens_on_Hf": 0.56}}, "Si_O_Si_bridges": 41, "oxygens_on_one_Si": 15, "O_O_bonds": 0}, "structure_from_the_learned_potentials": {"cell_angstrom": [10.5, 10.5, 29.0], "elements": "Si O Si O O Si Si O Si O O O O Si O Si O O O O Si O Si O O Si Si Si O O O O Si O O Si O O O Si O O O Si O Si O O O O O O O Si Si O O O O O O O Si Si Si O Si O O Si O O Hf Hf Hf Hf Hf O O O Hf Hf O Hf Hf O O O O O O Hf O O O O O O Hf Hf O Hf O O O O O O Hf O O O Hf O Hf O Hf Hf O O O O O Hf O Hf O O O O O Hf Hf O Hf Hf O O O O O O O O Sr O Sr O O Dy Dy O O Sr O O Dy O Sr O O Dy", "tags": "111100101001000000000101111000010101001010100010101100110001111111110011222122222111221121121212111112121112121222121121221212121221122121112122111111111111111111", "positions_angstrom": [[7.792, 5.064, 8.83], [4.525, 2.765, 11.954], [0.948, 0.262, 11.737], [3.348, 7.306, 13.659], [0.617, 8.298, 5.642], [5.634, 7.336, 8.322], [6.864, 1.647, 14.175], [6.863, 6.361, 8.772], [3.748, 6.196, 12.507], [8.092, 10.269, 7.718], [0.619, 5.64, 5.777], [5.144, 8.093, 9.623], [3.835, 1.949, 5.151], [0.667, 4.243, 6.607], [4.625, 6.351, 7.496], [8.202, 0.136, 6.123], [4.425, 3.103, 7.393], [7.179, 9.641, 5.311], [0.771, 4.534, 8.206], [8.822, 2.155, 8.352], [4.677, 1.736, 8.231], [7.512, 1.51, 12.682], [8.435, 2.931, 6.985], [2.624, 8.764, 9.411], [4.787, 9.189, 15.542], [1.372, 4.535, 11.637], [3.297, 2.249, 11.057], [1.352, 7.004, 6.237], [7.817, 1.752, 6.0], [5.42, 7.312, 5.15], [9.778, 3.491, 6.285], [0.104, 7.793, 9.687], [3.579, 0.453, 5.794], [10.073, 1.087, 12.071], [2.006, 3.444, 6.175], [3.788, 8.324, 10.438], [9.753, 10.49, 5.643], [1.272, 7.04, 7.871], [3.463, 6.834, 11.061], [5.799, 8.831, 5.716], [4.091, 9.318, 11.642], [2.869, 7.014, 5.689], [2.39, 1.116, 11.934], [7.788, 0.97, 8.766], [6.238, 1.427, 8.555], [0.658, 9.84, 6.139], [2.107, 3.356, 10.841], [2.009, 0.063, 5.585], [9.249, 5.781, 8.79], [0.725, 9.852, 7.748], [8.049, 0.613, 10.305], [1.195, 9.524, 12.754], [3.978, 0.544, 7.372], [3.627, 3.347, 5.997], [9.887, 4.903, 13.915], [0.71, 10.251, 10.231], [5.976, 8.555, 7.309], [4.214, 4.76, 5.398], [7.401, 4.099, 7.508], [9.912, 4.23, 15.437], [7.846, 1.188, 15.353], [3.83, 1.765, 9.622], [4.744, 0.276, 15.841], [0.355, 6.051, 8.974], [8.543, 0.461, 11.85], [7.505, 4.294, 10.211], [1.033, 9.049, 9.157], [3.171, 0.771, 15.589], [4.566, 9.791, 5.233], [4.319, 6.324, 5.893], [8.458, 9.481, 12.363], [0.762, 5.607, 10.595], [6.819, 4.383, 22.318], [9.406, 2.63, 23.417], [4.156, 9.632, 23.41], [10.465, 3.485, 17.247], [9.408, 9.63, 23.414], [8.259, 0.884, 23.842], [5.41, 6.131, 21.834], [2.688, 6.132, 22.029], [1.572, 4.383, 22.321], [5.261, 6.29, 19.464], [5.024, 8.138, 18.889], [8.645, 2.384, 19.758], [9.405, 6.129, 23.416], [5.45, 4.386, 23.793], [1.693, 7.995, 20.214], [1.625, 4.582, 20.261], [0.199, 7.885, 23.783], [9.96, 5.29, 18.472], [9.346, 0.402, 19.112], [1.572, 7.883, 22.313], [7.863, 9.327, 17.388], [8.258, 4.383, 23.845], [7.758, 6.849, 16.226], [0.199, 4.378, 23.791], [8.392, 5.105, 13.394], [1.508, 0.776, 20.283], [3.866, 4.714, 17.343], [1.981, 2.711, 19.627], [0.215, 1.586, 16.618], [6.821, 7.878, 22.315], [5.127, 5.456, 12.799], [2.685, 2.635, 22.033], [1.995, 3.673, 17.74], [3.165, 5.265, 15.584], [9.897, 7.762, 19.21], [0.161, 2.625, 21.835], [5.448, 2.278, 18.587], [7.94, 6.129, 22.023], [7.18, 7.01, 19.831], [5.406, 2.641, 21.834], [6.822, 0.883, 22.315], [2.685, 9.634, 22.022], [0.275, 9.65, 19.684], [5.448, 0.884, 23.782], [1.412, 10.398, 16.334], [8.763, 0.512, 16.959], [8.259, 7.876, 23.842], [7.972, 4.29, 20.199], [7.935, 2.635, 22.028], [3.009, 7.887, 23.84], [1.591, 9.77, 18.151], [4.156, 2.634, 23.419], [5.408, 0.899, 14.446], [1.57, 0.883, 22.315], [6.839, 1.458, 19.893], [3.009, 0.881, 23.841], [5.044, 3.222, 16.771], [0.158, 9.634, 21.829], [5.45, 7.883, 23.786], [1.933, 6.791, 15.11], [8.864, 6.076, 20.027], [3.008, 4.386, 23.85], [4.157, 6.133, 23.419], [1.344, 6.355, 19.031], [5.408, 9.629, 21.826], [0.196, 6.362, 14.178], [3.686, 1.727, 19.145], [5.016, 4.166, 19.251], [0.165, 6.128, 21.836], [1.976, 8.763, 15.326], [0.199, 0.878, 23.789], [7.932, 9.63, 22.033], [3.929, 3.262, 14.202], [2.514, 5.107, 12.703], [9.858, 7.723, 11.994], [0.054, 2.714, 19.142], [6.434, 3.201, 14.21], [3.287, 9.547, 13.52], [6.121, 8.125, 16.947], [1.162, 6.765, 17.041], [0.252, 4.108, 12.765], [7.26, 4.573, 15.985], [10.046, 9.688, 16.101], [3.269, 6.094, 18.796], [9.47, 7.713, 16.894], [5.403, 0.594, 17.277], [3.696, 9.828, 19.685], [8.392, 2.685, 17.749], [5.513, 5.958, 17.438], [6.674, 4.061, 12.116]]}, "structure_after_r2SCAN": {"cell_angstrom": [10.5, 10.5, 29.0], "elements": "Si O Si O O Si Si O Si O O O O Si O Si O O O O Si O Si O O Si Si Si O O O O Si O O Si O O O Si O O O Si O Si O O O O O O O Si Si O O O O O O O Si Si Si O Si O O Si O O Hf Hf Hf Hf Hf O O O Hf Hf O Hf Hf O O O O O O Hf O O O O O O Hf Hf O Hf O O O O O O Hf O O O Hf O Hf O Hf Hf O O O O O Hf O Hf O O O O O Hf Hf O Hf Hf O O O O O O O O Sr O Sr O O Dy Dy O O Sr O O Dy O Sr O O Dy", "tags": "111100101001000000000101111000010101001010100010101100110001111111110011222122222111221121121212111112121112121222121121221212121221122121112122111111111111111111", "positions_angstrom": [[7.788, 5.062, 8.805], [4.375, 2.83, 11.852], [0.819, 0.312, 11.735], [3.126, 7.302, 13.542], [0.617, 8.298, 5.642], [5.634, 7.336, 8.322], [6.577, 1.654, 14.013], [6.863, 6.361, 8.772], [3.568, 6.195, 12.406], [8.092, 10.269, 7.718], [0.619, 5.64, 5.777], [5.116, 8.058, 9.635], [3.835, 1.949, 5.151], [0.667, 4.243, 6.607], [4.625, 6.351, 7.496], [8.202, 0.136, 6.123], [4.425, 3.103, 7.393], [7.179, 9.641, 5.311], [0.771, 4.534, 8.206], [8.822, 2.155, 8.352], [4.677, 1.736, 8.231], [7.324, 1.559, 12.571], [8.435, 2.931, 6.985], [2.578, 8.823, 9.381], [4.555, 9.178, 15.416], [1.202, 4.516, 11.551], [3.162, 2.256, 10.972], [1.352, 7.004, 6.237], [7.817, 1.752, 6.0], [5.42, 7.312, 5.15], [9.778, 3.491, 6.285], [0.045, 7.819, 9.64], [3.579, 0.453, 5.794], [9.956, 1.16, 12.069], [2.006, 3.444, 6.175], [3.727, 8.319, 10.377], [9.753, 10.49, 5.643], [1.272, 7.04, 7.871], [3.308, 6.832, 10.96], [5.799, 8.831, 5.716], [4.009, 9.297, 11.596], [2.869, 7.014, 5.689], [2.287, 1.138, 11.904], [7.788, 0.97, 8.766], [6.238, 1.427, 8.555], [0.658, 9.84, 6.139], [1.94, 3.332, 10.768], [2.009, 0.063, 5.585], [9.231, 5.794, 8.716], [0.725, 9.852, 7.748], [8.029, 0.556, 10.29], [1.04, 9.622, 12.815], [3.978, 0.544, 7.372], [3.627, 3.347, 5.997], [9.629, 4.901, 13.752], [0.606, 10.24, 10.256], [5.976, 8.555, 7.309], [4.214, 4.76, 5.398], [7.401, 4.099, 7.508], [9.67, 4.233, 15.269], [7.529, 1.221, 15.222], [3.761, 1.746, 9.585], [4.497, 0.266, 15.693], [0.328, 6.058, 8.919], [8.434, 0.505, 11.852], [7.506, 4.299, 10.19], [0.983, 9.07, 9.149], [2.922, 0.748, 15.445], [4.566, 9.791, 5.233], [4.319, 6.324, 5.893], [8.344, 9.565, 12.47], [0.65, 5.636, 10.554], [6.474, 4.365, 22.092], [9.061, 2.612, 23.191], [3.81, 9.614, 23.184], [10.176, 3.467, 17.062], [9.063, 9.611, 23.188], [7.914, 0.865, 23.616], [5.064, 6.112, 21.608], [2.343, 6.114, 21.804], [1.227, 4.365, 22.095], [4.94, 6.274, 19.25], [4.71, 8.121, 18.685], [8.349, 2.37, 19.545], [9.06, 6.11, 23.19], [5.105, 4.367, 23.567], [1.368, 7.983, 19.996], [1.32, 4.545, 20.056], [-0.146, 7.867, 23.557], [9.654, 5.225, 18.316], [9.018, 0.398, 18.926], [1.227, 7.865, 22.087], [7.658, 9.294, 17.187], [7.913, 4.365, 23.619], [7.501, 6.831, 16.042], [-0.146, 4.36, 23.565], [8.121, 5.055, 13.277], [1.182, 0.735, 20.065], [3.571, 4.691, 17.158], [1.686, 2.678, 19.416], [-0.078, 1.577, 16.43], [6.476, 7.86, 22.089], [4.958, 5.495, 12.704], [2.34, 2.617, 21.807], [1.711, 3.641, 17.551], [2.897, 5.223, 15.407], [9.599, 7.727, 18.948], [-0.184, 2.607, 21.609], [5.149, 2.263, 18.426], [7.595, 6.11, 21.797], [6.852, 7.039, 19.655], [5.061, 2.623, 21.608], [6.477, 0.864, 22.089], [2.34, 9.615, 21.796], [-0.063, 9.625, 19.44], [5.103, 0.866, 23.556], [1.105, 10.368, 16.048], [8.501, 0.509, 16.749], [7.914, 7.857, 23.616], [7.618, 4.29, 19.993], [7.589, 2.616, 21.802], [2.664, 7.868, 23.614], [1.203, 9.768, 17.892], [3.811, 2.616, 23.194], [5.138, 0.859, 14.269], [1.224, 0.864, 22.09], [6.541, 1.425, 19.726], [2.664, 0.863, 23.615], [4.736, 3.191, 16.614], [-0.188, 9.616, 21.603], [5.104, 7.865, 23.56], [1.676, 6.738, 14.902], [8.53, 6.071, 19.8], [2.663, 4.368, 23.624], [3.812, 6.115, 23.193], [1.018, 6.318, 18.81], [5.063, 9.61, 21.601], [-0.107, 6.386, 14.013], [3.396, 1.682, 18.981], [4.684, 4.143, 19.085], [-0.181, 6.11, 21.61], [1.762, 8.675, 15.258], [-0.146, 0.86, 23.563], [7.586, 9.612, 21.807], [3.641, 3.193, 14.06], [2.333, 5.097, 12.629], [9.602, 7.762, 11.823], [-0.236, 2.666, 18.951], [6.112, 3.188, 14.073], [3.153, 9.532, 13.431], [5.891, 8.111, 16.79], [0.861, 6.662, 16.839], [0.053, 4.105, 12.66], [6.981, 4.575, 15.773], [9.738, 9.714, 15.776], [2.958, 6.075, 18.606], [9.234, 7.73, 16.586], [5.147, 0.585, 17.128], [3.342, 9.78, 19.421], [8.092, 2.692, 17.573], [5.243, 5.936, 17.264], [6.451, 4.058, 11.98]]}, "notes_on_the_results": {"known_limit": "Where our DFT code holds a lanthanide's 4f shell in the core, it uses pslibrary's PAW files with an added f projector. That projector was set by agreement with VASP, so a repeat in VASP isn't wholly independent. "}, "run_times": ["melt and quench of 2 cells with the learned potential PET-MAD, 64 runs (162 atoms): 2,756 to 5,917 s each on 4 vCPUs (AMD EPYC, Intel Xeon).", "r²SCAN relaxation in our DFT code, 128 runs (162 atoms): 117 to 657 s each on 16 vCPUs (AMD EPYC, Intel Xeon).", "HSE06 single point in our DFT code, 3 runs (162 atoms): 577 to 1,061 s each on 16 vCPUs (AMD EPYC, Intel Xeon)."]}